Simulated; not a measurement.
{"formula": "Zr4PN2S", "space_group": "P-6m2", "property": "optical response and colour of a metal", "method": {"name": "r²SCAN", "program": "dft", "known_error": "In our tests on 21 metals, its reflectance near 633 nm missed the measured one by 4 percentage points in the median, but by 19 to 28 in copper, TiN and AuAl₂, and in an earlier test by 38 in VN."}, "notes": ["The spectrum is that of independent particles, without local fields or spin–orbit coupling. The free electrons' damping isn't calculated, but taken as 0.1 eV. The transitions between bands are smeared by 0.1 eV, and their lifetimes, which would smooth peaks and dips, are left out.", "A reflectance is a flat surface's at normal incidence, and the colour is that of its mirror reflection in daylight. They and ε are means over polarisations. The film is free-standing and has that mean ε, and the sunlight is AM1.5G. The sphere is far smaller than the wavelength, and a value for a range is a mean over photon energy. The dip is the lowest clear local minimum from 390 to 750 nm, and its place is only rough.", "The lowest plasmon is taken as the first energy at which ε₁ rises through zero with an ε₂ under 2, or under 5 if that zero is sharp. The strongest peak of energy loss can lie far higher. Over 8 eV ε₁ often grazes zero, so the plasmon can be many eV wide, and another zero could have counted. Its energy hasn't been tested against measurement."], "values": {"unscreened_plasma_energy_of_free_electrons_eV": 4.44, "least_unscreened_plasma_energy_over_polarisations_eV": 3.33, "polarisation_of_plasmon_and_onset": "across c", "lowest_plasmon_eV": 20.09, "interband_onset_eV": null, "reflectance_percent": {"450 nm": 56, "550 nm": 52, "633 nm": 58, "650 nm": 59}, "permittivity_at_633_nm": {"ε1": -2.3, "ε2": 19}, "dip_in_reflectance": {"wavelength_nm": 520, "reflectance_percent": 50}, "interband_ε2": {"0.5 eV": 23, "0.75 eV": 18, "1 eV": 21, "1.25 eV": 24, "1.5 eV": 28, "2 eV": 18, "3 eV": 13, "5 eV": 7.1}, "plasmonic_quality_−ε1/ε2_at_633_nm": 0.12, "colour_CIELAB": {"L*": 78, "a*": 6, "b*": -3, "C*": 6}, "sunlight_absorbed_by_an_opaque_piece_percent": 43, "daylight_through_a_10_nm_film_percent": 26, "width_of_hyperbolic_range_eV": 0.0, "absorption_of_a_small_sphere_in_water_um2_per_um3": {"400 to 700 nm": 16, "700 to 1350 nm": 4.8}, "mean_interband_ε2_from_800_to_2500_nm": 22}, "structure": {"cell": {"a": 3.411, "c": 11.958}, "sites": [["Zr", "2g", 0, 0, 0.3488], ["Zr", "2h", "1/3", "2/3", 0.1489], ["P", "1a", 0, 0, 0], ["N", "2i", "2/3", "1/3", 0.2499], ["S", "1d", "1/3", "2/3", 0.5]], "relaxed_in": "r²SCAN", "starting_structure": "a calculated one from the Open Quantum Materials Database"}, "ground_state": {"method": "r²SCAN", "program": "dft", "energy_above_hull_meV_per_atom": 96, "magnetic_order": "none"}, "notes_on_the_results": {"notes": ["The free electrons' plasma energy is 4.44 eV (4.9 across c and 3.3 along c). The plasmon is given for light polarised across c, where the crystal conducts best. That polarisation's ε₁ first rises through zero at 1.07 eV, but with an ε₂ of 25 that is too damped to count as a plasmon. The lowest zero that is sharp, or has little loss, is the plasmon at 20.09 eV.", "Up to 8 eV, the mean ε₂ of the transitions between bands has a local peak of 29 at 1.5 eV. For light polarised across c, the ε₂ of the transitions between bands is already over 1 at 0.3 eV, the lowest energy that is looked at, so no onset is given. A clear window, in which it stays under 1 just above the plasmon, is looked for only where the plasmon lies under 5 eV.", "At 633 nm, by axis, ε is −7.0 + 17i across c and 7.2 + 23i along c. Depending on the polarisation, it reflects 60% across c and 52% along c, a contrast of 8 points.", "Between 0.5 and 5 eV, a small sphere of it in water absorbs with its most prominent peak at 3.80 eV, where its cross-section for each volume is 51 μm² per μm³ and ε is −2.2 + 7.5i for the polarisation that absorbs most. The sphere's plasmon needs ε₁ near −3.5 and a small ε₂.", "From 1.52 eV to 2.79 eV, ε₁ is negative for one polarisation and positive for another, and that is the widest of several such stretches. But to count as hyperbolic it has to be larger in size than ε₂ in both, and no such range is 0.05 eV wide. Within that stretch it comes nearest at 1.88 eV, where ε is −8.2 + 19i across c and 7.5 + 23i along c."]}, "run_times": {"this_property": ["r²SCAN single point with independent-particle optics (8 atoms, 676 k-points, 96 bands, k·p interpolation between the k-points): 67 s on 4 vCPUs (Intel Xeon)."]}}